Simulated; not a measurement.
{"step": "SiH3F* → SiH3* + F*", "face": "Ir(211)", "about": "Part of a network of reactions for the thermal atomic layer deposition of Ir on itself. The slab was cut from the crystal at rev-vdW-DF2's lattice (a = 3.859 Å), and is 8.5 Å thick, with its lowest 50% of atoms held. It has (111) terraces three atoms wide, between (100) steps. In rev-vdW-DF2's tests of this slab with Cl, CO and an adatom, a finer k-mesh than the energies' moved an energy of adsorption by up to 0.008 eV (0.4%), a wider cell (where the site was the same) by 0.009 eV (0.5%), and more held layers by 0.02 eV (1.2%), where the percentages are of those energies' mean size.", "method": "Plane-wave PAW DFT in our DFT code. rev-vdW-DF2 made the structures and vibrations, from starts that learned potentials proposed, and r²SCAN+rVV10, optB88-vdW and RPBE are single points on those structures. optB88-vdW is close kin to rev-vdW-DF2, so their agreement shows little, and RPBE has no dispersion, so it binds large fragments too weakly. A star marks what is adsorbed. Each fragment is alone in its cell on a clean face, where a film that grows is crowded and rough. Energies are electronic, with no zero-point energy unless they say so. The slab is Ir72, with its lowest 36 atoms held, in a cell of 1.09 nm² by 25 Å, with a dipole correction. Its k-mesh is 2×2 shifted for structures and 3×3 shifted for energies, which are extrapolated from a Gaussian smearing of 0.2 eV. Each energy had a search for lower electronic states. rev-vdW-DF2's also tested for a magnet, and the other methods have spin only where it found one. Wavenumbers are with the slab held still, so by the reduced mass the stretch of a bond to one of its atoms is too low, by up to about half where that atom is much the lighter. Reactants and products are each at their lowest found, and apart, from runs that aren't among those timed here. For a metal complex that any cycle doses, a whole silane, H2, O2, O3 and N2O, that is only among the forms in which it lands from the gas. Free molecules and solids were relaxed in rev-vdW-DF2 too, in cells and meshes of their own, and each method has one cutoff for them and the slab. Atoms count as bonded within 1.22 times the sum of their covalent radii plus 0.1 Å, and hollows of different stacking aren't told apart.", "search": "The learned potential PET-MAD began 36 scans and 80 guesses with the bonds half made, and refined the lowest. Another learned potential climbed from 32 copies of the lowest tops. DFT tried 1 of the lowest paths, and a lower one may exist. Moves between sites and conformers are taken to be faster than the step. One calculator jumped between all these structures, which is the likely cause of any warning on its trajectory's energy.", "known_errors": ["Against 15 barriers of small molecules on Ru, Rh, Ir and NiAl, derived from measurements (three are those of functionals that match molecular beams, one of them RPBE), the mean absolute error was 0.41 eV (46% of the mean size) in rev-vdW-DF2, 0.50 (55%) in r²SCAN+rVV10, 0.35 (39%) in optB88-vdW and 0.16 (18%) in RPBE. On average rev-vdW-DF2 put the 7 from the gas 0.56 eV (77%) too low, the 5 splittings on the surface 0.29 eV (31%) too low and the 3 recombinations 0.28 eV (22%) too high. In rev-vdW-DF2, 29 differences between them of over 0.2 eV (0.87 on average) were 58% off, and 86% had the right sign. So rev-vdW-DF2 missed our pass mark (0.2 eV and 25%, with differences under 50% off and 85% right in sign). RPBE met it. Trends between faces are barely tested. No measured case had a halogen, a precursor or a large ligand, or was on Mo or a silicide.", "A random 162 steps were searched again on PET-MAD alone, about three times as hard and from another seed. In rev-vdW-DF2 its top was over 0.1 eV lower (about 14% of a typical barrier) in 24, and that much higher in 11. Only 10 of the lower ones were converged saddles that lead to the products, and those were at most 0.5 eV lower.", "As a test of the program alone, VASP made r²SCAN+rVV10 single points on the same structures for 1099 steps of smaller fragments without spin. Its barriers differed from our DFT code's by a mean 0.004 eV (0.6% of their mean size), and by at most 0.03."], "outcome": "On the lowest proposed path DFT couldn't converge this step's saddle, so the barrier is only an estimate, which may be too high or too low. The top is no stationary point: DFT relaxed it with its reacting coordinates held where PET-MAD's path was highest, and with springs on any other bond within the adsorbate that was about to part. Its distances from the slab were held too, as a first relaxation slid away from that point or was otherwise unsound. ", "in_rev-vdW-DF2": {"apart": {"SiH3F*": "no bond to the slab", "F*": "F to 2 Ir"}, "at_the_top": {"bonds_to_the_slab_Å": {"F1–Ir(s)": [2.31]}, "own_bonds_Å": {"F1–Si2": 1.68, "Si2–H3": 1.49, "Si2–H4": 1.48, "Si2–H5": 1.49}, "bader_charge_e": 0.01, "bader_charges_e": {"F1": -0.83, "Si2": 2.76, "H3": -0.65, "H4": -0.64, "H5": -0.64}, "work_function_eV": {"clean": 5.53, "with_it": 5.05}, "d_band_centre_of_the_bonded_atoms_when_clean_eV": -1.9, "largest_move_of_a_slab_atom_Å": 0.04, "wavenumbers_cm-1": "39i 36 115 126 183 211 615 643 681 850 890 916 2088 2173 2201", "structure_Å": "F1 0.00 0.00 2.32; Si2 -1.11 -1.24 2.55; H3 -0.96 -1.51 4.01; H4 -2.46 -0.73 2.21; H5 -0.71 -2.43 1.75; Ir(s) -0.03 0.30 0.03"}}, "notes": ["SiH3* has no energy, as it relaxed to SiH* + 2 H*.", "SiH3F* is taken as it lands from the gas, with no full bond from its Si to the slab. A form with one may be much lower, and may be the one in which it lands on another face.", "Past the top further bonds part, to give SiH* + F* + 2 H*, so the path doesn't end at the equation's products, and any backward rate follows only from detailed balance.", "In RPBE the reactant lies above the free molecule at this structure, so that method's rates here mean little."], "doubts": ["Some of these results are doubtful; see the notes after them."], "notes_on_the_results": {"doubts": ["On PET-MAD the molecule broke as it landed in 39 of 40 tries, so it probably also has a faster way to split than this one."]}, "run_times": ["a search for a fragment's poses with the learned potential PET-MAD (77 atoms): 276 s on 16 vCPUs (AMD EPYC).", "a search for a step's saddles with the learned potential PET-MAD (77 atoms): 2,984 s on 16 vCPUs (Intel Xeon).", "rev-vdW-DF2 search for a saddle and its ends in our DFT code, with the learned potential PET-MAD choosing the steps (77 atoms): 2,011 s on 16 vCPUs (AMD EPYC).", "rev-vdW-DF2 relaxation of a slab in our DFT code (72 atoms): 37 s on 16 vCPUs (AMD EPYC).", "rev-vdW-DF2 single point on a slab in our DFT code, with a search for lower electronic states, 3 runs (72 to 77 atoms): 23 to 686 s each on 16 vCPUs (AMD EPYC, Intel Xeon).", "r²SCAN+rVV10 single point on a slab in our DFT code, with a search for lower electronic states, 2 runs (72 to 77 atoms): 120 to 338 s each on 16 vCPUs (AMD EPYC).", "optB88-vdW single point on a slab in our DFT code, with a search for lower electronic states, 2 runs (72 to 77 atoms): 48 to 68 s each on 16 vCPUs (AMD EPYC).", "RPBE single point on a slab in our DFT code, with a search for lower electronic states, 2 runs (72 to 77 atoms): 37 to 57 s each on 16 vCPUs (AMD EPYC).", "searches for saddles and their ends with a learned potential, and not DFT (77 atoms): 24 s on one shared H100.", "rev-vdW-DF2 relaxation of a held top in our DFT code, with the learned potential PET-MAD choosing the steps (77 atoms): 58 s on 16 vCPUs (AMD EPYC).", "rev-vdW-DF2 force constants of an adsorbate by finite differences in our DFT code (77 atoms): 530 s on 16 vCPUs (AMD EPYC)."]}